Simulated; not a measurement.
{"formula": "SrCu2O2", "space_group": "I4_1/amd", "property": "relaxed structure and ground state", "method": {"name": "PBE+D3", "program": "dft", "in_general": "The crystal is relaxed with density functional theory in a plane-wave PAW code, using PBE+D3, with spin. That is PBE, a GGA functional, with the D3(BJ) correction for dispersion forces. DFT starts from a learned potential's guess (PET-MAD or PET-OMat) where that lies near the starting structure, and from the starting structure too where the guess goes far. A few collinear magnetic orders are tried wherever a moment survives, and the relaxation keeps the starting symmetry unless such an order lowers it. All this is at 0 K, for perfectly ordered crystals, without zero-point energy, spin–orbit coupling or a Hubbard U."}, "values": {"volume_Å3_per_atom": 14.49, "density_g_per_cm3": 5.65, "formation_energy_eV_per_atom": -1.368, "band_gap_eV": 1.77, "least_direct_gap_eV": 1.77, "magnetic_order": "none"}, "structure": {"origin_choice": 2, "cell": {"a": 5.432, "c": 9.822}, "sites": [["Sr", "4a", 0, 0.75, 0.125], ["Cu", "8d", 0, 0, 0.5], ["O", "8e", 0, 0.25, 0.1229]], "relaxed_in": "PBE+D3", "starting_structure": "a calculated one from the Materials Project", "before_relaxation": {"space_group": "I4_1/amd", "origin_choice": 2, "cell": {"a": 5.451, "c": 9.829}, "sites": [["Sr", "4a", 0, 0.75, 0.125], ["Cu", "8d", 0, 0, 0.5], ["O", "8e", 0, 0.25, 0.1248]]}}, "notes_on_the_results": {"notes": ["Relaxed SrCu₂O₂: space group I4_1/amd, 10 atoms in the primitive cell, 14.49 Å³ per atom, 5.65 g/cm³", "Neighbours: Sr has 6 O (2 at 2.43 and 4 at 2.72 Å) [SrO₆ octahedron, uneven bonds]. Cu has 2 O at 1.84 Å (180° apart) and 2 Cu at 2.72 Å. O has 2 Cu at 1.84 Å (95° apart) and 3 Sr (1 at 2.43 and 2 at 2.72 Å). The shortest Sr–Cu distance is 3.28 Å and Sr–Sr 3.66 Å.", "Formation energy: −1.368 eV per atom, from fcc Sr (space group Fm-3m), fcc Cu (space group Fm-3m) and O₂ molecules.", "Magnetism: no moments survive from a start with parallel spins.", "Band gap (PBE+D3): 1.77 eV, direct, at Γ."]}, "run_times": {"this_calculation": ["PBE+D3 single point, 2 runs (10 atoms): 5 s (75 k-points, spin-polarised) and 9 s (245 k-points) on 4 vCPUs.", "PBE+D3 relaxation (10 atoms, 75 k-points, 5 steps): 6 s on 4 vCPUs (AMD EPYC).", "PBE+D3 single point with band energies, 2 runs (10 atoms, 75 k-points): 5 s (bands at 3 k-points) and 11 s (bands at 61 k-points) on 4 vCPUs (AMD EPYC).", "s-dftd3, D3 dispersion energies at several volumes (10 atoms): 1 s on 4 vCPUs (Intel Xeon).", "Together these used 2.5 vCPU-minutes."]}}